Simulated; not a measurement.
{"formula": "La2RuIn", "space_group": "Cmcm", "property": "electric field gradients and quadrupole couplings", "method": {"name": "r²SCAN", "program": "dft", "known_error": "In our tests on 74 crystals, 83 quadrupole couplings of various elements lay typically 10% from the measured ones, and within 25% four times in five, though small ones can be far off."}, "notes": ["The gradients are for atoms at rest. Vzz is the tensor's principal value of largest size. A coupling is the size of eQVzz/h, for the isotope's tabulated quadrupole moment Q (Stone, IAEA, INDC(NDS)-0833, 2021).", "Spin–orbit coupling is left out, which can move the gradients at and beside In. In our tests it moved some heavy elements' by next to nothing, and Bi's in Bi₂Se₃ by over half."], "caution": "Some of these results are doubtful; see the notes after them.", "values": {"sites": {"La": {"Vzz_1e21_V_per_m2": -6.42, "asymmetry": 0.22, "isotope": "139La", "quadrupole_coupling_size_MHz": 32.0, "highest_NQR_line_MHz": 6.82}, "Ru": {"Vzz_1e21_V_per_m2": -15.2, "asymmetry": 0.14, "isotope": "101Ru", "quadrupole_coupling_size_MHz": 169, "highest_NQR_line_MHz": 50.6}, "In": {"Vzz_1e21_V_per_m2": -16.2, "asymmetry": 0.12, "Vzz_axis": "along b (towards a neighbouring Ru)", "isotope": "115In", "quadrupole_coupling_size_MHz": 303, "highest_NQR_line_MHz": 50.5}}}, "structure": {"cell": {"a": 4.023, "b": 15.544, "c": 7.384}, "sites": [["La", "8f", 0, 0.1445, 0.0038], ["Ru", "4c", 0, 0.6841, 0.25], ["In", "4c", 0, 0.506, 0.25]], "relaxed_in": "r²SCAN", "starting_structure": "a calculated one from the Alexandria database"}, "ground_state": {"method": "r²SCAN", "program": "dft", "energy_above_hull_meV_per_atom": 74, "magnetic_order": "none"}, "notes_on_the_results": {"notes": ["By Löwdin's projections, In's p orbital along the axis of Vzz holds 0.78 electrons, and the two across it 0.64 each on average. These counts move charge from anions to cations, so they compare only between sites with like neighbours, and to about 0.03 electron. In our tests an imbalance of under 0.2 electron followed the gradient poorly.", "At La and Ru, a coarser mesh of k-points may change the gradient by up to a quarter, or by 0.04 × 10²¹ V/m² where it is small.", "The remaining notes are on the crystal's structure and ground state.", "Another structure of this formula, one built by analogy with a form of Ce₂RuAl, in space group P6_3cm, lies 49 meV per atom below the crystal."]}, "run_times": {"this_property": ["r²SCAN single point with electric field gradients, 2 runs (8 atoms): 12 s (800 k-points) and 28 s (1,764 k-points) on 16 vCPUs (Intel Xeon).", "r²SCAN single point (8 atoms, 400 k-points): 51 s on 4 vCPUs (Intel Xeon).", "Together these used 14 vCPU-minutes."]}}